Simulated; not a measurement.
{"formula": "Eu3HgO", "space_group": "Pm-3m", "property": "orbital make-up of the electronic states", "method": {"name": "r²SCAN+rVV10, with Löwdin's projections of the states", "program": "our DFT code", "known_error": "In our tests on 61 crystals, our DFT code and VASP agreed within 0.05 eV on a centre and 1 point on a share nine times in ten, but another choice of orbitals often changes a share by 10 to 60% of itself, and typically moves a centre by 0.1 eV, or by 0.3 for an early metal's d and 0.7 for a metal's p."}, "notes": ["Our DFT code projects the states on free atoms' orbitals, made orthogonal by Löwdin's method, and our own script averages over energy, so counts and shares are approximate.", "A shell's centre is the mean energy of the middle 80% of its filled states, over all its element's atoms, and its marks are the means around their 10% and 90% points. Its count includes its share of the bonds, so a formally empty shell has one too.", "What a shell has below the lowest energy that is counted, as in the 2s bands of N, O and F, is left out, so its count can be short.", "Energies are from the Fermi level, and states are counted down to −12 eV, or −17 for Hg 5d. A shell may have gaps between its marks, so its centre is a mean and needn't be a level. Weight in a distant band can pull a mark far out, and the centre too.", "Densities of states are of both spins, and are converged to about 5%, except beside narrow peaks and in dips. Those at the Fermi level are averaged over about 0.1 eV, so beside a steep edge they take in its tail.", "The rest of the states lies in shells that aren't named, such as most elements' outer s, or in no orbital, as between the atoms. Most metals' empty p shells aren't projected on, so their neighbours' counts and shares take in part of that weight.", "The d shell of Eu is wide enough to take in part of the neighbours' states, so its weight in the filled states and at the Fermi level can be too high.", "These states are calculated without spin–orbit coupling, which would split Eu 4f and Hg 5d.", "The remaining notes are on the crystal's structure and ground state.", "r²SCAN puts Eu's filled 4f levels too high, which narrows the gap of a compound of divalent Eu or closes it, and its volume can be 5% too small. It also binds trivalent Eu too weakly, by about 0.6 eV for each Eu atom beyond its usual error, in our test against measurement."], "caution": "The crystal's structure or ground state is in some doubt; see the notes after the results.", "structure": {"cell": {"a": 4.966}, "sites": [["Eu", "3c", 0, 0.5, 0.5], ["Hg", "1a", 0, 0, 0], ["O", "1b", 0.5, 0.5, 0.5]], "relaxed_in": "r²SCAN+rVV10", "starting_structure": "a calculated one from the Alexandria database"}, "values": {"filled_shells": {"Eu 5d": {"electrons_per_atom": 1.5, "centre_eV": -2.14, "lower_mark_eV": -5.6, "upper_mark_eV": -0.2}, "Eu 4f": {"electrons_per_atom": 6.8, "centre_eV": -0.4, "lower_mark_eV": -0.6, "upper_mark_eV": -0.2}, "Hg 5d": {"electrons_per_atom": 9.8, "centre_eV": -7.23, "lower_mark_eV": -7.3, "upper_mark_eV": -7.2}, "O 2p": {"electrons_per_atom": 4.8, "centre_eV": -4.84, "lower_mark_eV": -5.6, "upper_mark_eV": -4.1}}, "states_at_the_fermi_level_per_eV_per_atom": 1.26, "mean_states_per_eV_per_atom_in_ranges_from_the_fermi_level": {"−1.5 to 0 eV": 3.2, "−0.3 to 0 eV": 4.2, "0 to 0.3 eV": 0.56, "0 to 1.5 eV": 0.53}, "shares_at_the_fermi_level_percent": {"Eu 4f": 49, "Eu 5d": 38, "O 2p": 1, "the rest": 12}, "states_at_the_fermi_level_per_eV_per_atom_of_its_element": {"Eu 5d": 0.79, "Eu 4f": 1.04, "Hg 5d": 0.027, "O 2p": 0.043}}, "ground_state": {"method": "r²SCAN+rVV10", "program": "our DFT code", "energy_above_hull_meV_per_atom": 11, "magnetic_order": "ferromagnetic"}, "notes_on_the_results": {"notes": ["Within 1.5 eV of the Fermi level the density of states, per eV and atom and averaged over about 0.1 eV, is highest (10.31) at −0.45 eV. It stays above half of that from −0.58 to −0.18 eV. Within 1.5 eV of the Fermi level it is lowest (0.27) at the lower end of that range.", "The remaining notes are on the crystal's structure and ground state.", "r²SCAN+rVV10 can choose the wrong magnetic order in a metal."]}, "run_times": {"this_property": ["Our DFT code, r²SCAN+rVV10 single point with density of states (5 atoms, 7×7×7 k-mesh, 13×13×13 k-mesh for the density of states, spin-polarised): 24 s on 4 vCPUs (AMD EPYC)."]}}